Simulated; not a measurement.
{"formula": "LaPd6Zn", "space_group": "P4/mmm", "property": "orbital make-up of the electronic states", "method": {"name": "r²SCAN, with Löwdin's projections of the states", "program": "our DFT code", "known_error": "In our tests on 61 crystals, our DFT code and VASP agreed within 0.05 eV on a centre and 1 point on a share nine times in ten, but another choice of orbitals often changes a share by 10 to 60% of itself, and typically moves a centre by 0.1 eV, or by 0.3 for an early metal's d and 0.7 for a metal's p."}, "notes": ["Our DFT code projects the states on free atoms' orbitals, made orthogonal by Löwdin's method, and our own script averages over energy, so counts and shares are approximate.", "A shell's centre is the mean energy of the middle 80% of its filled states, over all its element's atoms, and its marks are the means around their 10% and 90% points. Its count includes its share of the bonds, so a formally empty shell has one too.", "In our tests against measurement (in arXiv:1505.05245 and arXiv:2007.11150), r²SCAN put the d states of Zn and Cd 1.6 to 3.2 eV too high.", "Energies are from the Fermi level, and states are counted down to −12 eV, or −17 for La 5d and Zn 3d. A shell may have gaps between its marks, so its centre is a mean and needn't be a level. Weight in a distant band can pull a mark far out, and the centre too.", "Densities of states are of both spins, and are converged to about 5%, except beside narrow peaks and in dips. Those at the Fermi level are averaged over about 0.1 eV, so beside a steep edge they take in its tail.", "The rest of the states lies in shells that aren't named, such as most elements' outer s, or in no orbital, as between the atoms. Most metals' empty p shells aren't projected on, so their neighbours' counts and shares take in part of that weight.", "The d shell of La is wide enough to take in part of the neighbours' states, so its weight in the filled states and at the Fermi level can be too high.", "The f shell of La is empty in the free atom, so its count is mixed in from other states, and its weight in the filled states and at the Fermi level depends much on the projection."], "structure": {"cell": {"a": 4.165, "c": 7.668}, "sites": [["La", "1a", 0, 0, 0], ["Pd", "1c", 0.5, 0.5, 0], ["Pd", "1d", 0.5, 0.5, 0.5], ["Pd", "4i", 0, 0.5, 0.2766], ["Zn", "1b", 0, 0, 0.5]], "relaxed_in": "r²SCAN", "starting_structure": "a calculated one from the Alexandria database"}, "values": {"filled_shells": {"La 5d": {"electrons_per_atom": 2.2, "centre_eV": -2.76, "lower_mark_eV": -4.4, "upper_mark_eV": -0.7}, "La 4f": {"electrons_per_atom": 0.3, "centre_eV": -2.18, "lower_mark_eV": -3.7, "upper_mark_eV": -0.8}, "Pd 4d": {"electrons_per_atom": 9.4, "centre_eV": -2.43, "lower_mark_eV": -4.1, "upper_mark_eV": -0.8}, "Zn 3d": {"electrons_per_atom": 10.0, "centre_eV": -6.78, "lower_mark_eV": -6.8, "upper_mark_eV": -6.3}}, "states_at_the_fermi_level_per_eV_per_atom": 0.73, "mean_states_per_eV_per_atom_in_ranges_from_the_fermi_level": {"−1.5 to 0 eV": 1.34, "−0.3 to 0 eV": 1.04, "0 to 0.3 eV": 0.43, "0 to 1.5 eV": 0.22}, "shares_at_the_fermi_level_percent": {"Pd 4d": 70, "La 5d": 9, "La 4f": 1, "the rest": 20}, "states_at_the_fermi_level_per_eV_per_atom_of_its_element": {"La 5d": 0.53, "La 4f": 0.039, "Pd 4d": 0.68, "Zn 3d": 0.011}}, "ground_state": {"method": "r²SCAN", "program": "our DFT code", "energy_above_hull_meV_per_atom": 64, "magnetic_order": "none"}, "notes_on_the_results": {"notes": ["Within 1.5 eV of the Fermi level the density of states, per eV and atom and averaged over about 0.1 eV, is highest (2.02) at the lower end of that range. Within 1.5 eV of the Fermi level it is lowest (0.16) at +1.00 eV."]}, "run_times": {"this_property": ["Our DFT code, r²SCAN single point with density of states (8 atoms, 405 k-points, 2,304-point k-mesh for the density of states): 16 s on 16 vCPUs (AMD EPYC)."]}}